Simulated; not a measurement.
{"formula": "ScTaN2", "space_group": "R3m", "property": "relaxed structure and formation energy", "method": {"name": "r²SCAN", "program": "dft", "known_error": "On compounds other than oxides and halides in our tests, it missed measured formation enthalpies by 0.06 eV per atom and volumes by 1.6% on average. Its competing phases and elements may have used any of our builds. Put on one zero, their energies agreed within 0.13 meV per atom in nine of ten, but about one magnetic run in fifty ended in another state."}, "notes": ["A learned potential took the relaxation's first steps, and DFT finished it. No distortion of lower symmetry was looked for, except any that an order of spins or orbitals brings, so the crystal may be unstable against one.", "The values with spin–orbit coupling rest on a further run, with no atom moved. All the others leave it out.", "The hull is built from a list of measured and predicted phases of these elements, in the same method. Most of those were relaxed by a learned potential and then loosely by DFT, which in a few left the potential's cell as it was.", "In our tests the cohesive energies of 22 transition metals missed by 0.4 eV per atom on average, and a compound carries its elements' errors in proportion.", "A label such as N1 counts that element's sites, in the structure's order.", "The formation energy is relative to hcp Sc (ferromagnetic in r²SCAN, unlike the real metal; the moments lower that metal by about 40 meV per Sc atom), bcc Ta and N₂ molecules."], "caution": "Some of these results are doubtful; see the notes after them.", "values": {"formation_energy_eV_per_atom": -1.763, "energy_above_hull_meV_per_atom": 103, "cohesive_energy_eV_per_atom": 7.15, "band_gap_eV": 0.0, "states_at_fermi_level_per_eV_per_atom": 0.004, "unenhanced_sommerfeld_coefficient_mJ_per_K2_per_mol_of_atoms": 0.01, "density_g_per_cm3": 9.68, "volume_Å3_per_atom": 10.89, "magnetic_order": "none", "formation_energy_with_spin_orbit_eV_per_atom": -1.758, "band_gap_with_spin_orbit_eV": 0.0, "states_at_fermi_level_with_spin_orbit_per_eV_per_atom": 0.002, "dimensions_of_bonding": 3, "is_polar": true, "nearest_neighbours_Å": {"Sc–N": 2.16, "Ta–N": 2.2}, "neighbours": {"Sc": "6 N (3 at 2.16 and 3 at 2.29 Å), 4 Ta (1 at 2.84 and 3 at 3.12 Å) and 6 Sc at 3.05 Å [ScN₆ octahedron, angles 83 to 93°]", "Ta": "6 N (3 at 2.20 and 3 at 2.23 Å), 4 Sc (1 at 2.84 and 3 at 3.12 Å) and 6 Ta at 3.05 Å [TaN₆ trigonal prism]", "N1": "3 Ta at 2.23 Å and 3 Sc at 2.29 Å", "N2": "3 Sc at 2.16 Å and 3 Ta at 2.20 Å"}, "lowest_mixture_of_other_formulas": [{"formula": "Sc5TaN6", "space_group": "C2/m", "share_of_atoms": 0.6, "formation_energy_eV_per_atom": -2.078, "structure_is_from": "Alexandria"}, {"formula": "TaN", "space_group": "P-62m", "share_of_atoms": 0.4, "formation_energy_eV_per_atom": -1.359, "structure_is_from": "the Materials Project"}], "energy_above_that_mixture_meV_per_atom": 27}, "structure": {"cell": {"a": 3.047, "c": 16.259}, "sites": [["Sc", "3a", 0, 0, 0], ["Ta", "3a", 0, 0, 0.1746], ["N", "3a", 0, 0, 0.4238], ["N", "3a", 0, 0, 0.5895]], "relaxed_in": "r²SCAN", "before_relaxation": {"source": "a calculated one from the Alexandria database", "space_group": "R3m", "cell": {"a": 3.065, "c": 16.342}, "sites": [["Sc", "3a", 0, 0, 0], ["Ta", "3a", 0, 0, 0.1749], ["N", "3a", 0, 0, 0.4244], ["N", "3a", 0, 0, 0.5892]]}}, "notes_on_the_results": {"notes": ["The states at the Fermi level are averaged over about 0.1 eV. The mesh of k-points doesn't resolve so few, so they and the Sommerfeld coefficient are only rough.", "Through its 6 N, Sc shares a face with 1 Ta, edges with 6 Sc and 3 Ta, and corners with 9 Ta. Through its 6 N, Ta shares a face with 1 Sc, edges with 3 Sc and 6 Ta, and corners with 9 Sc.", "The crystal lies 103 meV per atom above another structure of this formula, one from the Materials Project in space group P6_3/mmc. That structure has a formation energy of −1.867 eV per atom and 10.7 Å³ per atom, and is listed with 8 atoms in its primitive cell. On its own mesh of k-points, that structure's gap is zero in r²SCAN.", "No lower state came from starting with parallel spins.", "Any gap is under 0.05 eV, as the valence and conduction bands touch or nearly do. They are at most 0.02 eV apart.", "With spin–orbit coupling it has no gap, as the valence and conduction bands touch.", "Its bands, in r²SCAN, touch or overlap only slightly, and that functional can close a real gap."]}, "run_times": {"relaxation_and_ground_state": ["The learned potential PET-MAD, first guess at the structure, which DFT may not use (4 atoms): 16 s on 4 vCPUs (AMD EPYC).", "r²SCAN single point, 4 runs (4 atoms): from 6 s (864 k-points, light settings) to 8 s (864 k-points, spin-polarised, light settings) on 4 vCPUs (AMD EPYC), summing to 29 s.", "r²SCAN relaxation (4 atoms, 864 k-points, 6 steps): 12 s on 4 vCPUs (AMD EPYC).", "r²SCAN relaxation (4 atoms, 5,324 k-points, 3 steps): 6 s on 16 vCPUs (AMD EPYC).", "r²SCAN single point with band energies, 2 runs (4 atoms, 1,323 k-points): 7 s (bands at 40 k-points) and 19 s (bands at 524 k-points) on 4 vCPUs (AMD EPYC).", "r²SCAN single point with band energies (4 atoms, 1,323 k-points, bands at 1,806 k-points): 9 s on 16 vCPUs (AMD EPYC).", "r²SCAN single point with density of states (4 atoms, 4,000 k-points): 21 s on 4 vCPUs (AMD EPYC).", "r²SCAN+SOC single point with density of states (4 atoms, 4,000 k-points): 26 s on 16 vCPUs (AMD EPYC).", "r²SCAN+SOC single point with band energies (4 atoms, 4,000 k-points, bands at 10 k-points): 17 s on 16 vCPUs (AMD EPYC).", "Together these used 22 vCPU-minutes."]}}